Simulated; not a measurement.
{"material": "amorphous B₇₅N₁₆C₉ at 2.434 g/cm³", "family": "covalent amorphous films", "design": {"base": "B", "second": "N", "second_percent": 16, "third": "C", "third_percent": 9, "fourth": null, "fourth_percent": 0, "packing": 85}, "nominal_atomic_percent": {"B": 75.0, "C": 9.0, "N": 16.0}, "method": "Learned potentials (NEPs) cooled 6 melts of about 100 atoms (starting temperature 3300 to 3700 K) at 7.3 to 32 K/ps, at the design's density. Of several coolings of each, the amorphous one of lowest energy was annealed by the learned potential PET-MAD. The amorphous ones were 6 from NEP89. r²SCAN+rVV10 then relaxed each glass's atoms at 0 K. Springs hindered gas molecules from forming while it was hot, and where there is Si they also hinder any O from bonding to C or H. The density is an input. So fast a quench leaves far more dangling bonds than a real film has, and the composition may really crystallise or unmix. VASP then calculated the cells in r²SCAN+rVV10 at one k-point, without spin. A cell counts as relaxed if no force is over 0.15 eV/Å. A learned potential proposes how the ions follow a strain or a field, and directions in which it slides are pinned. That can leave one cell's modulus a fifth too high. The moduli are Voigt's averages, an upper bound. Neighbours are counted within 0.4 Å of the sum of their covalent radii but not across four-membered rings, and their means are over the atoms other than hydrogen. The mean bond length averages each kind of bond's median, and leaves out bonds to hydrogen. The formation energy is from the elements' crystals and molecules, whose runs had their own cutoff and k-meshes, with no correction. The electrons' responses are plain r²SCAN's. The spectrum is of independent electrons on a finer mesh, with the empty bands raised by HSE06's shift. The index is at 633 nm, from ε∞ in a finite field, with that spectrum's dispersion. A defect's absorption can pull a cell's index below √ε∞.", "check_against_measurements": {"summary": "Against measurements on deposited films, at their measured densities, this method's mean error, and its root-mean-square error in a change, were: Young's modulus 15% high and 31% (9 cases, and 4 with no value); index 31% high and 76% (10 cases, and 7 with no value); dielectric constant κ 4% low and 23% (13 cases, and 1 with no value). Over amorphous materials of all sorts, they were 1% high and 2% for 50 bond lengths, and 1% high and 13% for 53 coordination numbers. The index did no better than predicting no change. No formation energy or thermal conductivity was compared.", "properties": {"Young's modulus": {"bar": "missed, with an error in a change of 31%, against a bar of 22% and 143% for predicting no change", "least_change_taken_as_resolved": "37%"}, "dielectric constant κ": {"bar": "missed, with an error in a change of 23%, against a bar of 15% and 40% for predicting no change", "least_change_taken_as_resolved": "27%"}, "mean bond length": {"bar": "missed, with an error in a change of 2.7% among films, against a bar of 2% and 22% for predicting no change", "least_change_taken_as_resolved": "4%"}, "mean coordination number": {"bar": "missed, with an error in a change of 13% (15% among films), against a bar of 10% and 69% for predicting no change", "least_change_taken_as_resolved": "17%"}}, "failed": {"refractive index": "an error in a change of 76%, against a bar of 3.5% and 18% for predicting no change"}}, "caution": "Some of these results are doubtful; see the notes after them.", "density_g_per_cm3": {"mean": 2.434, "standard_error": 0.0, "cells": 6}, "youngs_modulus_gpa": {"mean": 338.061, "standard_error": 4.203, "cells": 5}, "refractive_index": {"mean": 2.959, "standard_error": 0.029, "cells": 2}, "static_dielectric_constant": {"mean": 13.122, "standard_error": 0.997, "cells": 2}, "mean_coordination": {"mean": 4.657, "standard_error": 0.032, "cells": 6}, "mean_bond_length_angstrom": {"mean": 1.697, "standard_error": 0.006, "cells": 6}, "formation_energy_ev_per_atom": {"mean": -0.087, "standard_error": 0.011, "cells": 6}, "pressure_gpa": {"mean": -2.839, "standard_error": 0.832, "cells": 6}, "reuss_lower_bound_on_youngs_modulus_gpa": 312.511, "neighbours": {"B": {"B": {"number": 3.729, "median_distance_angstrom": 1.794}, "C": {"number": 0.502, "median_distance_angstrom": 1.606}, "N": {"number": 0.731, "median_distance_angstrom": 1.515}}, "C": {"B": {"number": 4.185, "median_distance_angstrom": 1.606}, "C": {"number": 0.037, "median_distance_angstrom": 1.509}, "N": {"number": 0.037, "median_distance_angstrom": 1.424}}, "N": {"B": {"number": 3.427, "median_distance_angstrom": 1.515}, "C": {"number": 0.021, "median_distance_angstrom": 1.424}}}, "notes_on_the_results": {"remarks": ["Cell 2 gave no response to a field. Its ε∞ was very uneven or far too large, as a level in the gap can make it, and is left out.", "Cell 3 gave no elastic constants. The learned potential, which proposes the ions' moves, kept sliding into other minima.", "Cell 3 gave no response to a field. Its ε∞ was very uneven or far too large, as a level in the gap can make it, and is left out.", "Cell 1's response to a field is kept, but is doubtful. Its gap in r²SCAN is under 0.25 eV on the spectrum's finer mesh, and defect levels often inflate such a cell's ε∞, which here is 10.4.", "Where a cell's gap on that mesh is over 0.25 eV, ε∞ is 9.3.", "HSE06's highest filled and lowest empty levels at Γ, which may be a defect's, lie 1.09, 0.77, 1.06, 1.41 eV apart in the cells. It puts the six levels on each side of the gap 0.60 eV further apart, on average, than r²SCAN does.", "The cells' own indices are 2.930, 2.988.", "These cells' mean spectrum absorbs at the index's wavelength (α is about 100,000 cm⁻¹), so that figure is the real part."]}, "run_times": ["melt and quenches on learned NEPs in LAMMPS, and an anneal on PET-MAD-S 1.6, 6 runs (99 to 101 atoms): 5,002 to 5,908 s each on 4 vCPUs (AMD EPYC).", "r²SCAN+rVV10 relaxation in VASP, 6 runs (99 to 101 atoms): 378 to 1,131 s each on 16 vCPUs (AMD EPYC, Intel Xeon).", "r²SCAN response to a field in VASP, 4 runs (99 to 101 atoms): 608 to 1,146 s each on 16 vCPUs (AMD EPYC).", "r²SCAN+rVV10 force constants in VASP, 4 runs (99 to 101 atoms): 319 to 870 s each on 16 vCPUs (AMD EPYC, Intel Xeon).", "r²SCAN+rVV10 elastic constants in VASP, 5 runs (99 to 101 atoms): 603 to 1,013 s each on 16 vCPUs (AMD EPYC).", "HSE06 levels in VASP, 4 runs (99 to 101 atoms): 46 to 69 s each on 16 vCPUs (AMD EPYC).", "r²SCAN optical spectrum in VASP, 4 runs (99 to 101 atoms): 143 to 463 s each on 16 vCPUs (AMD EPYC, Intel Xeon).", "a step, with no result: 3,221 s on 16 vCPUs (Intel Xeon).", "r²SCAN+rVV10 elastic constants in VASP, with no result: 415 s on 16 vCPUs (AMD EPYC)."]}